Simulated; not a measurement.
{"formula": "CaGaGe", "space_group": "P6_3/mmc", "property": "Bader charges", "method": {"name": "r²SCAN, with Bader's analysis of the density", "program": "our DFT code", "known_error": "In our tests on over 100 crystals, our DFT code's and VASP's mean charges of an element differed by 0.01 e in the median, and by about 0.3 e at most, in perchlorates, where our DFT code's match a calculation with all the electrons."}, "notes": ["Sites are numbered by element in the order of the structure's list, and are given only where an element's atoms differ by 0.05 e or more.", "A Bader charge is not an oxidation state: in a salt it's usually smaller, and in an alloy it also counts how the atoms share the space.", "Our own script averages the atoms' charges, and gives any maximum of the density on a bond between two like atoms of a non-metal or metalloid to those atoms.", "Electrons between the atoms, as in an electride, count as an atom's unless the density has a maximum there."], "caution": "The crystal's structure or ground state is in some doubt; see the notes after the results.", "values": {"mean_charges_e": {"Ca": 1.37, "Ga": -0.29, "Ge": -1.08}, "charges_of_unlike_sites_e": {"Ca1": 1.4, "Ca2": 1.34}, "mean_basin_volumes_Å3": {"Ca": 14.4, "Ga": 21.9, "Ge": 30.1}}, "structure": {"cell": {"a": 4.186, "c": 17.503}, "sites": [["Ca", "2a", 0, 0, 0], ["Ca", "2b", 0, 0, 0.25], ["Ga", "4f", "1/3", "2/3", 0.152], ["Ge", "4f", "1/3", "2/3", 0.6113]], "relaxed_in": "r²SCAN", "starting_structure": "a measured one from the Crystallography Open Database"}, "ground_state": {"method": "r²SCAN", "program": "our DFT code", "energy_above_hull_meV_per_atom": 0, "magnetic_order": "none"}, "notes_on_the_results": {"notes": ["The remaining notes are on the crystal's structure and ground state.", "Learned potentials relaxed some other structures of this formula and put them higher, and DFT didn't calculate them, so one may still be lower."]}, "run_times": {"this_property": ["Our DFT code, r²SCAN single point with Bader charges (12 atoms, 432 k-points): 21 s on 4 vCPUs (AMD EPYC)."]}}